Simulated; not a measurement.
{"what": "Modifying a surface, as before an etch: added O, on bare W(110)", "coverage": "24 O atoms in the cell, which is 28.3 per nm², or 2 for each (1×1) cell of the unreconstructed face", "series": "The coverage changes, through 1, 3, 4, 6, 9, 12, 18 and 24 in the cell.", "method": "Plane-wave PAW DFT in our DFT code, with a smooth cutoff centred on 570 eV, a shifted 4×4 mesh, a dipole correction, and Gaussian smearing of 0.2 eV, extrapolated to zero. Slabs and gases were relaxed in r²SCAN+rVV10. RPBE and rev-vdW-DF2 are single points on the r²SCAN+rVV10 structures and lattice, and of those only rev-vdW-DF2 has dispersion. The cell keeps the untreated lattice, so a modified layer can be strained. Energies have no zero-point, thermal or spin–orbit terms, and none is a barrier. Each slab's energy had a search for lower electronic states, spin-polarised ones included. Each gas is the lowest of a few shapes, in each functional's own lowest spin, which needn't be the measured ground state.", "starting_surface": "W₆₀, over 84.8 Å². The slab was cut from the bulk crystal, with 5 atomic layers. The lowest 2 are held at the bulk's places.", "search": "Basin hopping with short anneals, on the learned potentials PET-MAD-XS and PET-MAD-S (1.6), which have no spin, tried 21,747 structures, with the added atoms on the surface, in its bonds and beneath it. From the lowest, 200 more were tried on another learned potential. The surface's own atoms could move, but none was added or lost. A structure didn't count if a molecule had come off, if two like added atoms had bonded, if one lay among the held atoms, or if it stood over 6 Å above the starting top. DFT calculated 20 of them and relaxed 1, with PET-MAD-S choosing the optimiser's steps. DFT ranked them without spin, apart from the few that had a search for lower states, and then tried 4 of the others again with spin. The lowest in this cell needn't be the real surface's form, nor one that it can reach.", "known_errors": "This kind's check against measurements passed for structures, and missed for energies and levels. In r²SCAN+rVV10, 25 bond lengths of adatoms on metals, Si and Ge were off by a mean 1.3% (0.03 Å), and the commonest site was right in all 30 layers, though for I on Ni(100) the lowest structure was a rebuilt one, and not the measured overlayer. It overbound H, O, Cl and I on metals by a mean 12% of the bond to the free atom (0.41 eV in 14 cases, against a mark of 8%), and by 28% in the four with a halogen. On those 14, rev-vdW-DF2 erred by 12% and RPBE by 5%. They take the lowest calculated coverage, which can be below the measured one. In r²SCAN+rVV10, eight changes of a work function, ionisation energy or electron affinity were off by a mean 38% (0.51 eV, against a mark of 25%), and 11 of 12 measured signs were right. The largest error was 87% (2.6 eV), for O on diamond, where the search found a rebuilt layer that the real surface needn't have. Against nine measured enthalpies of reactions among main-group gases, the bare electronic energies were off by a mean 2% (0.16 eV) in r²SCAN+rVV10, 8% in RPBE, 5% in rev-vdW-DF2 and 2% in HSE06. Against four of tungsten's fluorides, which also lack spin–orbit coupling, r²SCAN+rVV10 overbound by a mean 7% (0.9 eV). Removal energies haven't been checked against measurements, and aren't etch rates. They can jump by several eV between coverages, with how well the hole heals. Of about 1,600 whose remaining atoms another calculation also reached, a fifth were over 10% lower with the rest in its lowest known form. RPBE's removal energies can be far below the others'. In one test each on Si, TiN and HfO₂, relaxing the slabs in RPBE at its own volume raised them by 1, 5 and 19% (up to 0.65 eV), which closed under a fifth of that difference. A second search, twice as hard and from another seed, ended over 0.05 eV a cell above or below the first in 3 of 78 plain overlayers, and in 33 of 76 rebuilt layers. Those 33 differed by a median 3% of the mean reaction energy (0.04 eV), and four by over 10%. On the same structures and one k-point, VASP differed from our DFT code by a mean 0.7% in both 173 reaction energies (0.01 eV) and 100 removal energies (0.03 eV). Lower structures can still have been missed. A rebuilt layer's shift of levels depends on the structure that its search ended in, which all the methods share. In 76 such layers a second search moved it by a mean 22% (0.24 eV) in r²SCAN+rVV10, and by up to 2 eV, with a change of sign. It moved 78 plain overlayers' shifts by a mean 4%, and seven of those by 0.05 to 0.5 eV.", "lowest_structure_in_r²SCAN+rVV10": "Back bonds broken in the cell: 20. Added atoms that lie beneath a neighbour: 12. Atoms other than H, N, O, S and halogens that lie over 1.2 Å from the starting places that they best match: 4 W (up to 2.7 Å; 4 lifted by over 1.5 Å, and at most 2.6).", "reaction_energies_eV (negative is downhill)": [{"reaction": "1/2 O₂(g) → O(surface)", "mean_from_the_starting_surface": {"r²SCAN+rVV10": -3.51, "RPBE": -2.9, "rev-vdW-DF2": -3.38}, "methods_on_its_sign": "they agree", "mean_from_18_to_24_in_the_cell": {"r²SCAN+rVV10": -3.08, "RPBE": -2.58, "rev-vdW-DF2": -2.99}}, {"reaction": "O(g) → O(surface)", "mean_from_the_starting_surface": {"r²SCAN+rVV10": -6.34, "RPBE": -5.8, "rev-vdW-DF2": -6.46}, "methods_on_its_sign": "they agree"}, {"reaction": "H₂O(g) → O(surface) + H₂(g)", "mean_from_the_starting_surface": {"r²SCAN+rVV10": -1.02, "RPBE": -0.54, "rev-vdW-DF2": -0.96}, "methods_on_its_sign": "they agree"}], "taking_off_an_atom": {"about": "The energy to take one atom of the surface into the gas, alone or with ligands from within 5 Å. PET-MAD-S ranked up to 12 unlike atoms that have enough within that reach, mostly with only their own and the nearest others, and DFT relaxed what the easiest of those left behind. That had no further search, so each value is an upper bound on its reaction's energy in this cell. A lone atom was taken from a modified site. Bonds and moves are net changes, since a like atom can drop into the hole. Only these products were tried.", "from_this_surface": [{"leaves_as": "WO(g)", "its_unpaired_electrons_in_r²SCAN+rVV10": 2, "energy_eV": {"r²SCAN+rVV10": 9.93, "RPBE": 7.3, "rev-vdW-DF2": 9.06}, "methods_on_the_sign": "they agree", "bonds_cut": {"W–W": 5, "W–O": 4}, "net_bonds_gained_by_the_rest": {"W–O": 1}, "its_ligands": "It had 1 of its 1 ligand already.", "atoms_tried": 3, "largest_move_of_the_rest_Å": 1.1}, {"leaves_as": "WO₂(g)", "its_unpaired_electrons_in_r²SCAN+rVV10": 2, "energy_eV": {"r²SCAN+rVV10": 8.48, "RPBE": 5.87, "rev-vdW-DF2": 7.4}, "methods_on_the_sign": "they agree", "bonds_cut": {"W–O": 4}, "net_bonds_gained_by_the_rest": {"W–O": 2}, "its_ligands": "It had 2 of its 2 ligands already.", "atoms_tried": 3, "largest_move_of_the_rest_Å": 0.74}, {"leaves_as": "WO₃(g)", "its_unpaired_electrons_in_r²SCAN+rVV10": 0, "energy_eV": {"r²SCAN+rVV10": 7.74, "RPBE": 4.5, "rev-vdW-DF2": 6.73}, "methods_on_the_sign": "they agree", "bonds_cut": {"W–O": 4}, "its_ligands": "It had 3 of its 3 ligands already.", "atoms_tried": 3, "largest_move_of_the_rest_Å": 0.53}], "from_the_starting_surface": [{"leaves_as": "W(g)", "its_unpaired_electrons_in_r²SCAN+rVV10": 6, "energy_eV": {"r²SCAN+rVV10": 10.45, "RPBE": 9.5, "rev-vdW-DF2": 10.59}, "methods_on_the_sign": "they agree", "bonds_cut": {"W–W": 6}, "atoms_tried": 1, "largest_move_of_the_rest_Å": 0.06}]}, "the_modified_layer": {"about": "All in r²SCAN+rVV10, as means over each group. For the surface's own atoms, two numbers are the values before and after the modification. Bonds are judged by distance. A back bond joins two of the starting surface's atoms, other than H and terminal groups, and counts as broken once it's 25% longer or another atom has gone into it. ICOHP (more negative for a stronger covalent bond, and not a bond energy) and the bond order ICOBI come from our DFT code's own, still provisional projection, and compare only between bonds of the same elements. Bader's charges are left out where their basins are in doubt. Löwdin's depend on the projection, and show only trends.", "added_atoms": [{"atoms": "4 O, bonded to 2 W", "height_over_those_Å": 0.6, "Bader_charge_e": -1.07, "Löwdin_charge_e": -0.62, "O–W": {"length_Å": 1.905, "range_Å": [1.82, 1.99], "ICOHP_eV": -6.61, "ICOBI": 0.84}}, {"atoms": "4 O, bonded to 4 W, with at least one of those over 0.6 Å above it", "height_over_those_Å": 0.76, "Bader_charge_e": -1.16, "Löwdin_charge_e": -0.62, "O–W": {"length_Å": 2.135, "range_Å": [2.01, 2.25], "ICOHP_eV": -3.33, "ICOBI": 0.4}}, {"atoms": "4 O, bonded to 3 W", "height_over_those_Å": 1.2, "Bader_charge_e": -1.08, "Löwdin_charge_e": -0.59, "O–W": {"length_Å": 2.034, "range_Å": [1.98, 2.08], "ICOHP_eV": -4.33, "ICOBI": 0.54}}, {"atoms": "4 O, bonded to 3 W, with at least one of those over 0.6 Å above it", "height_over_those_Å": 0.49, "Bader_charge_e": -1.16, "Löwdin_charge_e": -0.68, "O–W": {"length_Å": 2.028, "range_Å": [1.96, 2.07], "ICOHP_eV": -4.47, "ICOBI": 0.52}}, {"atoms": "4 O, bonded to 2 W, with at least one of those over 0.6 Å above it", "height_over_those_Å": -0.15, "Bader_charge_e": -1.14, "Löwdin_charge_e": -0.71, "O–W": {"length_Å": 1.928, "range_Å": [1.9, 1.95], "ICOHP_eV": -6.08, "ICOBI": 0.74}}, {"atoms": "4 O, bonded to 1 W", "height_over_those_Å": 1.17, "Bader_charge_e": -0.79, "Löwdin_charge_e": -0.4, "O–W": {"length_Å": 1.684, "ICOHP_eV": -12.32, "ICOBI": 1.91}}], "lowest_and_highest_added_atom_over_the_starting_top_Å": [-0.85, 3.76], "mean_distance_to_the_nearest_like_added_atom_Å": {"O": 2.65}, "the_surface's_atoms": [{"atoms": "4 W, bonded to 1 O of the added atoms", "rise_Å": 0.06, "Bader_charge_e": [0.07, 0.35], "change_of_Löwdin_charge_e": 0.13, "back_bonds_an_atom": {"before": 8.0, "kept": 7.0, "broken": 1.0, "new": {"W": 1.0}}, "kept_back_bonds": {"to": "W", "length_Å": [2.73, 2.756], "ICOHP_eV": [-2.33, -2.24], "ICOBI": [0.491, 0.478]}}, {"atoms": "4 W, bonded to 2 O of the added atoms", "rise_Å": -0.04, "Bader_charge_e": [0.07, 0.48], "change_of_Löwdin_charge_e": 0.25, "back_bonds_an_atom": {"before": 8.0, "kept": 7.0, "broken": 1.0}, "kept_back_bonds": {"to": "W", "length_Å": [2.73, 2.733], "ICOHP_eV": [-2.33, -2.19], "ICOBI": [0.491, 0.47]}}, {"atoms": "4 W, bonded to 3 O of the added atoms", "rise_Å": 0.07, "Bader_charge_e": [-0.07, 1.01], "change_of_Löwdin_charge_e": 0.64, "back_bonds_an_atom": {"before": 6.0, "kept": 6.0}, "kept_back_bonds": {"to": "W", "length_Å": [2.717, 2.715], "ICOHP_eV": [-2.6, -2.23], "ICOBI": [0.621, 0.491]}}, {"atoms": "4 W, bonded to 4 O of the added atoms", "rise_Å": 0.04, "Bader_charge_e": [-0.07, 1.5], "change_of_Löwdin_charge_e": 0.88, "back_bonds_an_atom": {"before": 6.0, "kept": 4.0, "broken": 2.0, "new": {"W": 1.0}}, "kept_back_bonds": {"to": "W", "length_Å": [2.707, 2.733], "ICOHP_eV": [-2.61, -2.2], "ICOBI": [0.628, 0.499]}}, {"atoms": "4 lifted W, bonded to 5 O of the added atoms", "rise_Å": 2.59, "Bader_charge_e": [-0.07, 3.02], "change_of_Löwdin_charge_e": 1.82, "back_bonds_an_atom": {"before": 6.0, "kept": 0.0, "broken": 6.0}}], "broken_back_bonds_in_the_cell": 20}, "levels_eV": {"work_function_before_and_after": {"r²SCAN+rVV10": [4.93, 6.94], "RPBE": [4.64, 6.55], "rev-vdW-DF2": [5.0, 6.93]}, "its_change": {"r²SCAN+rVV10": 2.01, "RPBE": 1.91, "rev-vdW-DF2": 1.93}}, "other_structures": {"others_that_r²SCAN+rVV10_relaxed_to_within_0.01_to_0.2_eV_a_cell": 0}, "structure": {"about": "Relaxed in r²SCAN+rVV10, in Cartesian Å, and without its 36 deepest atoms.", "cell": [[10.485, 0.0, 0.0], [-3.813, 8.088, 0.0], [0.0, 0.0, 28.0]], "added": ["O 5.20 3.64 14.63", "O 3.29 7.69 14.63", "O -1.83 7.74 14.63", "O 0.08 3.70 14.63", "O 2.59 4.97 14.07", "O 4.50 0.93 14.07", "O 2.62 2.51 14.07", "O 0.71 6.56 14.07", "O 6.04 2.39 12.26", "O 4.14 6.44 12.26", "O -1.40 6.30 12.26", "O 0.51 2.25 12.26", "O 6.34 5.02 12.14", "O 8.24 0.98 12.14", "O -3.62 7.74 12.14", "O -1.71 3.70 12.14", "O 1.90 7.73 12.04", "O 3.81 3.69 12.04", "O 0.93 4.80 12.04", "O 2.83 0.76 12.04", "O 2.77 5.42 10.02", "O 4.68 1.38 10.02", "O 2.16 2.66 10.02", "O 0.25 6.70 10.02"], "others": ["W 4.51 2.65 13.46", "W 2.60 6.69 13.46", "W -0.62 7.64 13.46", "W 1.29 3.60 13.46", "W 9.39 2.24 10.95", "W 7.07 3.62 10.95", "W 7.48 6.29 10.95", "W 5.17 7.66 10.95", "W 6.61 0.97 10.92", "W 4.71 5.01 10.92", "W 1.24 0.90 10.92", "W -0.66 4.95 10.92", "W -1.45 6.84 8.78", "W 0.46 2.80 8.78", "W 5.65 2.78 8.78", "W 3.75 6.82 8.77", "W -0.04 0.09 8.70", "W -1.94 4.14 8.70", "W 8.05 1.43 8.70", "W 6.15 5.48 8.70", "W 3.32 4.03 8.67", "W 2.88 1.36 8.67", "W 1.41 8.08 8.67", "W 0.97 5.40 8.67"]}, "run_times": ["r²SCAN+rVV10 relaxation of the starting surface in our DFT code, with other functionals' single points (60 atoms): 1,754 s on 16 vCPUs (AMD EPYC).", "r²SCAN+rVV10 relaxations of a gas in our DFT code, with other functionals' single points, 8 runs (1 to 4 atoms): 29 to 1,593 s each on 8 vCPUs (AMD EPYC, Intel Xeon).", "relaxations with the treatment undone, on the learned potential PET-MAD-S (1.6): 39 s on 32 vCPUs (Intel Xeon).", "r²SCAN+rVV10 relaxations of the surfaces that products leave behind, in our DFT code, with other functionals' single points, 3 runs (59 to 82 atoms): 633 to 8,307 s each on 32 vCPUs (AMD EPYC, AMD EPYC 9755, Intel Xeon).", "basin hopping on the learned potentials PET-MAD-XS and PET-MAD-S (1.6), 2 runs (84 atoms): 2,411 to 2,415 s each on 16 vCPUs (AMD EPYC).", "random changes to structures, with no calculation: 6 s on 4 vCPUs (Intel Xeon).", "relaxations with a learned potential, and not DFT (84 atoms): 32 s on one shared H100.", "r²SCAN+rVV10 relaxations of a coverage's candidates in our DFT code, with other functionals' single points, 2 runs (84 atoms): 2,434 to 3,386 s each on 32 vCPUs (AMD EPYC, Intel Xeon)."]}